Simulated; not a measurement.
{"formula": "CuInTeS", "space_group": "Cc", "property": "pair of antisites", "of": {"defect": "Cu and In on each other's sites", "charge": 0}, "method": {"name": "r²SCAN+rVV10 supercell, relaxed in a fixed cell", "program": "dft", "known_error": "It wasn't checked against measurement; in our tests larger cells changed it by up to 0.52 eV, and may change it by more where the two atoms aren't neighbours or leave their sites."}, "notes": ["Two nearby atoms of unlike elements, from among Cu, In and Te, were exchanged in a supercell of 64 atoms that repeats every 11.7 Å, and all atoms were relaxed in the fixed cell.", "Only the neutral defect was calculated, though in a crystal with a gap a charged one may cost less.", "The values leave out spin–orbit coupling.", "The remaining notes are on the crystal's structure and ground state.", "r²SCAN+rVV10 puts Cu's and Ag's filled d levels too high, so such a compound's gap is typically 0.6 to 1.1 eV too narrow, and can close."], "values": {"energy_to_exchange_two_nearby_atoms_eV": 0.81}, "structure": {"cell": {"a": 8.259, "b": 8.261, "c": 7.165, "beta": 125.06}, "sites": [["Cu", "4a", 0, 0.0969, 0], ["In", "4a", 0.0433, 0.3608, 0.5004], ["Te", "4a", 0.379, 0.1437, 0.2488], ["S", "4a", 0.4136, 0.3882, 0.7514]], "relaxed_in": "r²SCAN+rVV10", "starting_structure": "a calculated one from the Open Quantum Materials Database"}, "ground_state": {"method": "r²SCAN+rVV10", "program": "dft", "energy_above_hull_meV_per_atom": 23, "magnetic_order": "none"}, "notes_on_the_results": {"notes": ["The cheapest pair is Cu–In (4.28 Å), whose exchange takes 0.81 eV.", "The mean distance to the atoms that were nearest to each site goes from 2.28 to 2.53 Å with In on Cu's site (2 S) and from 2.65 to 2.45 Å with Cu on In's site (2 Te and 2 S, which end at 2.28 to 2.63 Å).", "The crystal's gap in r²SCAN+rVV10 is 0.47 eV, and the swap leaves no level deep in it, and no free electrons or holes.", "A learned potential (PET-OMat) gave DFT its first guesses, and found no other low minimum by pushing the atoms around this pair, leaving aside any in which it goes back. Also relaxed: Cu–In (3.79 Å), 0.02 eV higher; Cu–In (3.92 Å), 0.03 eV higher; Cu–In (4.03 Å), 0.04 eV higher. Further pairs were relaxed only with that potential, which puts In–Te (2.78 Å) and Cu–Te (2.59 Å) higher, though it can misrank them."]}, "run_times": {"this_property": ["The learned potential PET-OMat, relaxations of a supercell with an antisite pair (64 atoms, 6 defect positions): 37 s on 16 vCPUs (AMD EPYC).", "r²SCAN+rVV10 relaxation in a fixed cell, 5 runs (64 atoms, 9 k-points): from 67 s to 1.7 min (both of those: 5 steps) on 16 vCPUs (Intel Xeon), summing to 6.6 min.", "r²SCAN+rVV10 single point, 12 runs (64 atoms): from 72 s (9 k-points, spin-polarised) to 9.7 min (32 k-points) on 16 vCPUs, summing to 37 min.", "r²SCAN+rVV10 single point (8 atoms, 72 k-points): 12 s on 4 vCPUs (Intel Xeon).", "Together these used 12 vCPU-hours.", "Its runs, timed or not, include those on the perfect crystal."]}}